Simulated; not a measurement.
{"film": "amorphous Ga–Zn oxide (Ga:Zn = 1:2)", "defect": "one N in place of an O", "series": "N atoms in place of O in amorphous Ga–Zn oxide (Ga:Zn = 1:2), from site to site", "method": "Plane-wave PAW DFT in our DFT code, at the one k-point (¼, ¼, ¼) and at the film's own fixed lattice. r²SCAN found the structures, with the middle of a smooth cutoff at 330 eV in the searches and then at 540 eV. HSE06, DD-PBE0 and HISS are single points at those structures, at 510 eV. DD-PBE0 has 1/ε∞ = 0.302 of exact exchange, by the film's calculated ε∞, and HISS is a double range-separated hybrid. An even number of electrons was relaxed without spin, and then tested for a lower magnetic state in r²SCAN, but not in the hybrids. \"HSE06, relaxed\" is no single point, but has each structure converged again in HSE06. At each charge DFT relaxed starting structures about the site. Where a first round of those gave a form of the wanted sort, with an even number of electrons, a learned potential proposed more. The lowest form of that sort was taken, which needn't be the lowest in the cell. Where hops were searched, it then settled, step by step, into any lower minimum that it reaches with its charge kept, either over less than 0.2 eV or, if that minimum is no hop away, by a way no higher than its lowest hop. The film wasn't annealed about it. At −1 it's the ion N³⁻ at the chosen O's site, or within 2.5 Å of it. At 0 that N has one hole, and at +1 it's bonded to a neighbouring O, wherever the two then lie. A lone N with two holes, or one that is bonded to several O, wasn't searched. A single hole counts as trapped if two atoms have at least 0.45 of its spin in r²SCAN, by Hirshfeld's moments. r²SCAN tends to spread a hole, and to distort the film too little about it. It may find none where a hybrid would, and the hybrids' single points may bind one too weakly. That, or a missed form, would make the correlation energy U too low. A formation energy has the Fermi level at the same method's conduction edge, counts N from ½N₂ and O from ½O₂ at rest, and has Kumagai and Oba's correction for a charge's images. A level (q/q′) is the Fermi level at which those charges' lowest forms tie. Unless they say otherwise, levels are counted from the same method's conduction edge in the perfect cell, with its atoms at rest, so a positive one is in the band. The valence edge is that cell's highest filled level, and a level under it means that the holes would rather be in the band. Two charges' forms may lie at different places, and what is calculated from both then includes the energy of that move. The edges are from a 2×2×2 mesh through Γ. Electrons that spread over more than a quarter of the atoms are the band's, and give no value. Atoms' charges and spins, lengths and harmonic wavenumbers are r²SCAN's, the last with all but the defect's own atoms held. A free energy adds the ideal gases, those atoms' modes and an O₂'s spin states, less the chosen O's three modes for each O of the film that those atoms include or replace, and no other change in the film's vibrations or edges. To see whether the glass itself had relaxed, each of r²SCAN's forms was undone and relaxed, which can miss a gain. A form one hop away wasn't, and may include one. It's the end of a hop that was recorded, and others may end lower. In, Ga and Zn count as bonded to O, F or N within 2.65, 2.35 and 2.5 Å, and to Cl within 0.35 more. Two anions are bonded within 2.1 Å, or 2.3 with Cl. A metal's count of O leaves out an added O₂. Its bond to O is broken or made if it passes that length by 0.15 Å on both sides. Coordinates are in Å from the middle of the defect's anions, or from the O that has most of a lone hole, as are a form's distances to the chosen site and to other forms. The film's change leaves out any atom that is added or taken out, with its bonds.", "film's_making": "The film is modelled by 7 cubic, periodic and stoichiometric cells of 156 atoms, with no surface and no hydrogen of their own. A learned potential cooled each from a melt, at 30 K/ps from 1,900 to 700 K, at no pressure. Most compositions were cooled more slowly, but those like this one then tend to crystallise. 1 more of this film's cells was dropped for beginning to crystallise. r²SCAN relaxed the cells to zero pressure, though a cube keeps a shear stress of about 1 GPa, and aged them: it put a vacancy (neutral, and +2) or a proton at each O, or a hydride beside each metal atom, relaxed, undid that and relaxed again, and kept any form that was over 0.04 eV lower with no O–O or metal–metal bond. A wider search can still find lower ones. A sputtered or ALD film isn't made so, and its structure may differ.", "known_errors": "At 30 sites of ten such defects in three compositions, r²SCAN's search was repeated with up to twice the starts and other random shakes. Of their 55 forms, 51 kept their energy within 0.05 eV. The other four differed by 0.3 to 0.5 eV (20 to 35% of r²SCAN's mean gap), two each way, so a search can miss a lower form. In cells four times as large, relaxed again in r²SCAN at the lower cutoff and with no new search, 55 formation energies moved by 0.13 eV, and 39 levels by 0.12 (root mean squares; both about 9% of that gap). Those of charged added O, of two holes and of two trapped electrons moved by up to 0.5. At the same structures, 16 r²SCAN levels differed in VASP by 0.04 eV, and 47 formation energies by 0.08 (root mean squares; 3 and 6% of that gap). From each method's conduction edge, 27 two-electron levels of added O, and of N, F or Cl in an O's place, lay on average 0.60 eV higher in r²SCAN than in the RPA with G₀W₀'s edge, and 0.42 higher in HSE06 (20 and 14% of G₀W₀'s gap). DD-PBE0's and HISS's differed from the RPA's by 2 and 4% of it (root mean squares).", "lab_check": "No energy or level of this defect in an amorphous film was compared with a measurement, so those and their trends with composition are unchecked. In crystals, the enthalpies of making Zn₃N₂, GaN and InN from their metals' oxides and N₂, with O₂ given off, were compared with measured ones, at 298 K and with r²SCAN's harmonic modes. HSE06's were 8% too low (0.39 eV for each N; a root mean square), which misses our bar of 0.2 eV, DD-PBE0's 8%, r²SCAN's 6% and HISS's 3%. HSE06's changes between metals were off by 22% of the measured changes, within our bar of 50%. In crystalline ZnO, the (0/−1) level's depth under the conduction edge was compared with a measured optical threshold. HSE06's was 45% too shallow (0.95 eV), which misses our bar of 0.3 eV, r²SCAN's 72%, DD-PBE0's 30% and HISS's 27%, though a threshold can overstate a level's depth. There HSE06 puts most of the neutral form's hole on N, as is observed. The level's change between oxides is unchecked. HSE06's gap of amorphous InGaZnO₄ is 21% under measured ones, and DD-PBE0's and HISS's are 8 to 9% over.", "cell": {"atoms": "Ga24 Zn48 O84", "side_Å": 12.45, "film's_density_g/cm³": 5.14}, "site": "cell 2, site 131 (Ga2Zn), an O that was chosen at random, apart from its cell's others", "that_O_in_the_perfect_film": {"its_metals_(and_how_many_O_each_has)": "Ga at 1.83 Å (4 O), Ga at 1.85 Å (4 O), Zn at 1.99 Å (5 O)", "Bader_charge_e": -1.33, "electron's_potential_energy_over_the_mean_at_O_eV": -0.39, "atoms_within_3.5_Å_of_it_xyz": "O 0.00 0.00 0.00; Ga 1.71 0.39 0.52; Ga -1.42 0.68 0.96; Zn -0.63 -1.55 -1.09; Zn 0.57 0.75 -2.36; O 2.17 1.24 -1.10; O -2.23 1.90 -0.07; O 1.33 -2.39 -1.19; O -0.73 1.48 2.49; O -2.47 -0.75 1.53; O -2.47 -1.06 -1.44; O 2.61 -0.90 1.35; O 2.04 2.04 1.32; O -0.83 -3.04 0.36; O -0.08 -0.96 -3.08; O -0.69 2.17 -2.66"}, "cell's_gap_eV": {"r²SCAN": 1.56, "HSE06": 2.76, "DD-PBE0": 3.97, "HISS": 3.69, "HSE06, relaxed": 2.79}, "calculated_static_permittivity_in_the_correction": 10.6, "charges": [{"charge": "+1", "starting_structures": "33, of which 2 shared their charge with a band, or had no bond to hold it", "it_is": "N bonded to an O", "bonds": ["O–N at 1.504 Å"], "its_anions": [{"atom": "O", "its_metals_(and_how_many_O_each_has)": "Zn at 1.99 Å (4 O), Ga at 2.02 Å (4 O)", "Bader_charge_e": -0.88}, {"atom": "N", "its_metals_(and_how_many_O_each_has)": "Ga at 1.92 Å (3 O), Ga at 1.92 Å (3 O), Zn at 1.94 Å (3 O)", "Bader_charge_e": -0.92}], "from_the_chosen_site_Å": 1.4, "film's_change": {"furthest_move": "O by 1.54 Å", "move_over_0.5_Å": "1 O, 1 Ga and 1 Zn", "bonds_broken": "1 Ga–O", "bonds_made": "1 Ga–O"}, "atoms_within_3.5_Å_xyz": "O 0.00 -0.67 0.33; N 0.00 0.67 -0.33; Zn -0.48 0.03 -2.10; Ga -1.40 1.76 0.40; Ga 1.73 1.49 -0.15; Zn -1.58 -1.15 1.44; Ga 1.04 -2.18 -0.53; O 1.34 -1.17 -2.00; O -2.60 0.45 0.92; O 2.75 0.31 0.72; Zn 1.90 -0.66 2.16; O 1.63 -2.44 1.20; O -2.39 0.03 -2.17; O -0.69 2.65 1.87; O 0.56 0.25 3.37", "its_own_atoms'_wavenumbers_cm⁻¹": [818, 710, 623, 508, 369, 242], "formation_energy_eV": {"r²SCAN": 6.07, "HSE06": 6.32, "DD-PBE0": 6.9, "HISS": 6.95, "HSE06, relaxed": 6.32}, "of_which_the_images'_correction_in_r²SCAN_eV": 0.11, "to_add_for_a_free_energy_eV": {"against": "1 bar of N₂ and 0.2 bar of O₂", "100 °C": -0.04}}, {"charge": "0", "starting_structures": "8, of which 1 shared their charge with a band, or had no bond to hold it", "its_anions": [{"atom": "N", "its_metals_(and_how_many_O_each_has)": "Ga at 1.88 Å (3 O), Ga at 1.90 Å (3 O), Zn at 2.00 Å (4 O), Zn at 2.41 Å (4 O)", "Bader_charge_e": -1.22, "spin": 0.69}], "atoms_with_at_least_0.1_of_the_hole's_spin": [{"atom": "N", "its_metals_(and_how_many_O_each_has)": "Ga at 1.88 Å (3 O), Ga at 1.90 Å (3 O), Zn at 2.00 Å (4 O), Zn at 2.41 Å (4 O)", "Bader_charge_e": -1.22, "spin": 0.69, "is_the_defect's_own_atom": true}], "from_the_chosen_site_Å": 0.11, "film's_change": {"furthest_move": "Zn by 0.46 Å", "bonds_made": "1 Zn–O"}, "atoms_within_3.5_Å_xyz": "N 0.00 0.00 0.00; Ga 1.72 0.47 0.60; Ga -1.45 0.62 1.06; Zn -0.68 -1.57 -1.04; Zn 0.53 0.68 -2.25; O 2.20 1.34 -1.01; O -2.27 1.84 0.04; O 1.27 -2.45 -1.11; O -0.76 1.45 2.58; O 2.59 -0.84 1.45; O -2.54 -1.14 -1.37; O -2.54 -0.78 1.63; O -0.10 -1.02 -3.03; O -0.90 -3.05 0.45; O 2.09 2.13 1.39; O -0.71 2.12 -2.54", "formation_energy_eV": {"r²SCAN": 4.62, "HSE06": 4.76, "DD-PBE0": 4.8, "HISS": 4.91, "HSE06, relaxed": 4.73}}, {"charge": "−1", "starting_structures": "25", "it_is": "a nitride ion", "its_anions": [{"atom": "N", "its_metals_(and_how_many_O_each_has)": "Ga at 1.83 Å (3 O), Ga at 1.86 Å (3 O), Zn at 1.97 Å (4 O), Zn at 2.02 Å (3 O)", "Bader_charge_e": -1.61}], "from_the_chosen_site_Å": 0.3, "film's_change": {"furthest_move": "O by 0.45 Å", "bonds_broken": "1 Ga–O", "bonds_made": "1 Zn–O"}, "atoms_within_3.5_Å_xyz": "N 0.00 0.00 0.00; Ga 1.64 0.33 0.74; Ga -1.41 0.55 1.09; Zn -0.69 -1.68 -0.76; Zn 0.28 0.54 -1.92; O 2.50 1.20 -0.71; O -2.40 1.78 0.22; O 1.28 -2.62 -0.97; O -2.57 -1.27 -1.20; O -0.81 1.31 2.71; O -0.23 -1.18 -2.89; O -2.53 -0.86 1.72; O 2.59 -0.86 1.70; O 2.01 2.08 1.55; O -0.82 2.02 -2.48; O -0.91 -3.20 0.61", "its_own_atoms'_wavenumbers_cm⁻¹": [770, 648, 424], "highest_filled_Kohn–Sham_level,_where_it's_over_the_valence_edge_and_lies_at_the_defect,_from_the_conduction_edge_eV": {"r²SCAN": -1.09, "HSE06": -2.15, "DD-PBE0": -3.33, "HISS": -2.99, "HSE06, relaxed": -2.2}, "formation_energy_eV": {"r²SCAN": 3.53, "HSE06": 3.25, "DD-PBE0": 2.77, "HISS": 2.97, "HSE06, relaxed": 3.22}, "of_which_the_images'_correction_in_r²SCAN_eV": 0.14, "to_add_for_a_free_energy_eV": {"against": "1 bar of N₂ and 0.2 bar of O₂", "100 °C": -0.04}}], "between_the_charges'_forms_in_r²SCAN_Å": {"+1 and 0": 1.5, "+1 and −1": 1.7, "0 and −1": 0.2}, "levels_from_the_conduction_edge_eV": {"(+1/−1)": {"r²SCAN": -1.27, "HSE06": -1.53, "DD-PBE0": -2.06, "HISS": -1.99, "HSE06, relaxed": -1.55}, "(+1/0)": {"r²SCAN": -1.45, "HSE06": -1.55, "DD-PBE0": -2.09, "HISS": -2.05, "HSE06, relaxed": -1.59}, "(0/−1)": {"r²SCAN": -1.08, "HSE06": -1.52, "DD-PBE0": -2.03, "HISS": -1.93, "HSE06, relaxed": -1.51}}, "those_levels_over_the_valence_edge_eV": {"(+1/−1)": {"r²SCAN": 0.29, "HSE06": 1.22, "DD-PBE0": 1.91, "HISS": 1.7, "HSE06, relaxed": 1.24}, "(+1/0)": {"r²SCAN": 0.11, "HSE06": 1.2, "DD-PBE0": 1.88, "HISS": 1.64, "HSE06, relaxed": 1.2}, "(0/−1)": {"r²SCAN": 0.48, "HSE06": 1.24, "DD-PBE0": 1.94, "HISS": 1.76, "HSE06, relaxed": 1.28}}, "correlation_energy_U,_the_second_electron's_level_less_the_first's_eV": {"r²SCAN": 0.37, "HSE06": 0.04, "DD-PBE0": 0.06, "HISS": 0.11, "HSE06, relaxed": 0.08}, "stablest_of_these_charges_at_the_conduction_edge,_before_any_hop": {"r²SCAN": "−1", "HSE06": "−1", "DD-PBE0": "−1", "HISS": "−1", "HSE06, relaxed": "−1"}, "those_methods_agree_on_it": true, "formation_energy_of_this_site's_bare_vacancy,_before_any_settling_elsewhere,_by_charge_eV": {"+2": {"r²SCAN": 5.03, "HSE06": 5.44, "DD-PBE0": 6.57, "HISS": 6.62, "HSE06, relaxed": 5.46}, "0": {"r²SCAN": 4.0, "HSE06": 3.85, "DD-PBE0": 3.97, "HISS": 4.29, "HSE06, relaxed": 3.85}}, "energy_of_filling_it_from_½N₂,_with_electrons_at_the_conduction_edge_eV": {"from charge 0 to −1": {"r²SCAN": -0.47, "HSE06": -0.61, "DD-PBE0": -1.2, "HISS": -1.32, "HSE06, relaxed": -0.63}, "from charge +2 to −1": {"r²SCAN": -1.5, "HSE06": -2.19, "DD-PBE0": -3.8, "HISS": -3.64, "HSE06, relaxed": -2.24}}, "note_on_the_runs": "A run of rough relaxations has up to four, with the time of all and the steps of the longest.", "run_times": ["rough r²SCAN relaxations of a search, in our DFT code, 28 runs (156 atoms): 60 to 1,100 s each on 4 vCPUs (AMD EPYC, Intel Xeon).", "relaxations with a learned potential, and not DFT, 2 runs (156 atoms): 5 to 6 s each on one shared H100.", "r²SCAN relaxation and single point, in our DFT code, 4 runs (156 atoms): 202 to 588 s each on 8 vCPUs (AMD EPYC, Intel Xeon).", "single points in HSE06, DD-PBE0, HISS, with the search for lower states, in our DFT code, 3 runs (156 atoms): 37 to 91 s each on one H100.", "HSE06 relaxation and single point, in our DFT code, 3 runs (156 atoms): 20 to 42 s each on one H100.", "r²SCAN force constants by finite differences, in our DFT code, 3 runs (156 atoms): 196 to 374 s each on 8 vCPUs (AMD EPYC).", "the molecule N₂ in each method, with its modes, in our DFT code (2 atoms): 148 s on 8 vCPUs (AMD EPYC).", "the molecule O₂ in each method, in our DFT code (2 atoms): 43 s on one H200.", "single points in HSE06, DD-PBE0, HISS, with the search for lower states, in our DFT code (156 atoms): 1,598 s on 16 vCPUs (Intel Xeon).", "HSE06 relaxation and single point, in our DFT code (156 atoms): 1,850 s on 16 vCPUs (Intel Xeon).", "single points in r²SCAN, HSE06, DD-PBE0, HISS, with the search for lower states, in our DFT code (156 atoms): 100 s on one H100.", "single points in HSE06, with the search for lower states, in our DFT code (156 atoms): 37 s on one H100."]}